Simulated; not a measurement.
{"property": "charge levels of a point defect", "host": "bulk 2H-WS₂", "formula": "WS2", "space_group": "P6_3/mmc", "defect": "Re on a site of W", "symbol": "Re_W", "method": "The defects' values and the gaps are calculated by DFT, and not measured. The main ones are the hybrid HSE06's, with r²SCAN's beside them where those were obtained. The program is the DFT code, a plane-wave PAW code, at 420 eV, with one mean-value k-point in each supercell. In every functional the cell is held at the measured lattice, and the host's sites and the distances between them are r²SCAN's. At each charge r²SCAN relaxed many starts in the small cell (sites, bonds made or broken, spins and random moves), and the best of those in the main cell. HSE06 then relaxed the best few at the charges that might be stable, with further starts where a carrier might settle on one atom. Charged cells have Kumagai and Oba's correction (Phys. Rev. B 89, 195205), by our own code, with the static permittivity. Band edges are the perfect crystal's in the same functional, a hybrid's from a coarse mesh plus r²SCAN's change to a fine one, and they aren't shifted to the measured gap. As a check of the size, r²SCAN's lowest structures were relaxed again in the large cell. There is no spin–orbit coupling, dispersion term or vibrational energy. Each run's spin is collinear and fixed. Open shells with no net spin were tried only on dangling bonds in a covalent crystal, or where some moments had turned over by themselves. Holes on separate anions were mostly tried only with parallel spins, so their net spin is undecided.", "known_error": "Against 60 measured levels of pairs, most of them in Si and none a deep one in an oxide, this method's HSE06 missed by 0.09 eV on average and by at most 0.42, so close levels or spins may be in the wrong order, and 14 of the 60 came out metastable or at or beyond a band's edge. Against 18 measured binding energies HSE06 missed by 0.21 eV on average and by at most 0.74, nearly always binding too strongly. Other functionals' values weren't checked against measurements. Levels in wide-gap oxides and nitrides are probably less sure, since they move with the share of exact exchange. The large cell moved about 95% of r²SCAN's levels and bindings by 0.09 eV or less, though it tends to move a layered host's further. Searching 61 defects again, with three times the random moves, found a lower state in HSE06 for 5 of them, by 0.2 to 0.5 eV, and at 7 of 183 stable charges.", "definitions": "Each charge has the lowest sites, shape and spin that were found for it, so a level may join states on unlike sites. Levels are thermodynamic. Stable charges, structures and unlabelled values are HSE06's. A level at or just beyond an edge is of a localised state, and may lie inside the real gap, above all where HSE06's is too narrow. Another functional's values are for the same charges, from its own valence band, and may lie outside its own gap. They're left out where no such state was obtained in it, or its lowest isn't counted. A state isn't counted if a carrier has over 30% of its weight spread on the far half of the atoms, so shallow, hydrogen-like levels are missing, and such a donor or acceptor shows as charged across the gap. Nor is one in which the host breaks down at an extreme charge, by joining its anions with more holes than the parts bring or by further atoms leaving their sites, though most that have a milder charge's shape do count, as do most pairs with v_O at +2. Such states weren't searched in full. A state's energy is its cell's less the perfect cell's, with its electrons exchanged at the valence band's top and no reservoir for its atoms. Its nearest atoms are in Å from its middle. An atom's moment is the spin in its share of the cell, which can be a neighbour's dangling bond's. A small v is a vacancy.", "notes_with_values_in_HSE06_unless_they_name_another_method": ["Some of these results are doubtful; see the notes after them."], "band_gap_eV": {"HSE06": 1.51, "r2SCAN": 1.09}, "stable_charges_in_HSE06": [1, 0, -1], "charge_transition_levels": [{"transition": "(+1/0)", "above_valence_band_eV": {"HSE06": 1.06, "r2SCAN": 0.87, "r2SCAN_in_the_large_cell": 0.89}, "below_conduction_band_in_HSE06_eV": 0.44}, {"transition": "(0/-1)", "above_valence_band_eV": {"HSE06": 1.47, "r2SCAN": 1.18, "r2SCAN_in_the_large_cell": 1.19}, "below_conduction_band_in_HSE06_eV": 0.03}], "states": [{"method": "HSE06", "charge": 1, "stable_for_fermi_levels_eV": [0.0, 1.06], "net_spin_μB": 0, "structure": "One Re lies on a 6-fold site of W, with 6 S at 2.37 Å.", "energy_eV": {"HSE06": -482.575}, "of_which_Kumagai_Oba_correction_eV": 0.155, "nearest_atoms": ["Re 0.00 0.00 0.00", "S 1.56 0.90 -1.54", "S 0.00 -1.80 1.54", "S -1.56 0.90 1.54", "S 1.56 0.90 1.54", "S 0.00 -1.80 -1.54", "S -1.56 0.90 -1.54", "W 1.58 2.72 0.00", "W 3.15 0.00 0.00", "W -3.15 0.00 0.00", "W -1.57 -2.73 0.00", "W 1.57 -2.73 0.00", "W -1.58 2.73 0.00"]}, {"method": "HSE06", "charge": 0, "stable_for_fermi_levels_eV": [1.06, 1.47], "net_spin_μB": 1, "structure": "One Re lies on a 6-fold site of W, with 6 S at 2.35 to 2.39 Å. Its largest moments, in μB, are 0.47 on Re, 0.16 on W and 0.15 on W.", "energy_eV": {"HSE06": -481.511}, "of_which_Kumagai_Oba_correction_eV": 0, "nearest_atoms": ["Re 0.00 0.00 0.00", "S 0.00 -1.73 1.58", "S 0.00 -1.73 -1.58", "S -1.52 1.05 -1.52", "S -1.52 1.05 1.52", "S 1.52 1.06 -1.52", "S 1.52 1.06 1.52", "W 1.56 -2.60 0.00", "W -1.56 -2.61 0.00", "W -3.13 0.15 0.00", "W 3.13 0.15 0.00", "W -1.56 2.93 0.00", "W 1.57 2.94 0.00"]}, {"method": "HSE06", "charge": -1, "stable_for_fermi_levels_eV": [1.47, 1.51], "net_spin_μB": 0, "structure": "One Re lies on a 6-fold site of W, with 6 S at 2.32 to 2.41 Å and 2 W at 2.92 Å.", "energy_eV": {"HSE06": -480.038}, "of_which_Kumagai_Oba_correction_eV": 0.142, "nearest_atoms": ["Re 0.00 0.00 0.00", "S 1.43 0.83 1.63", "S 1.43 0.83 -1.63", "S -0.30 -1.87 1.49", "S -0.30 -1.87 -1.49", "S -1.77 0.68 1.49", "S -1.77 0.68 -1.49", "W 2.92 -0.10 0.00", "W 1.37 2.58 0.00", "W 1.31 -2.84 0.00", "W -1.81 2.56 0.00"]}], "search": {"charges_tried": [-3, -2, -1, 0, 1, 2, 3], "r2SCAN_relaxations_in_the_small_cell": 311, "r2SCAN_relaxations_in_the_main_cell": 14, "HSE06_relaxations": 3}, "host_crystal": {"lattice": "measured (Schutte et al., Journal of Solid State Chemistry, 1987, doi:10.1016/0022-4596(87)90057-0), with the atoms relaxed in r²SCAN", "primitive_cell_Å": ["3.1530 0.0000 0.0000", "-1.5765 2.7306 0.0000", "0.0000 0.0000 12.3230"], "atoms_Å": ["W 0.0000 1.8204 3.0808", "W 1.5765 0.9102 9.2423", "S 0.0000 1.8204 7.6779", "S 1.5765 0.9102 4.6451", "S 1.5765 0.9102 1.5164", "S 0.0000 1.8204 10.8066"], "static_permittivity_in_r2SCAN_xx_yy_zz": [13.4, 13.4, 5.8], "supercells": {"small": {"atoms": 72, "nearest_image_Å": 10.9}, "main": {"atoms": 120, "nearest_image_Å": 12.6, "matrix": [[0, -4, 0], [1, 0, 1], [-5, -3, 0]], "k_point": [0.23, 0.27, 0.25]}, "large": {"atoms": 240, "nearest_image_Å": 17.6}}}, "notes_on_the_results": {"notes_with_values_in_HSE06_unless_they_name_another_method": ["HSE06's donor level of Re_W is probably too deep, since a review's effective-mass estimate (Krasheninnikov and others, Beilstein J. Nanotechnol. 17, 454) is 0.1 to 0.2 eV for the ionisation of such dopants in bulk crystals like MoS₂."]}, "run_times": ["search of many r²SCAN relaxations, four at a time, in the small cell, 7 runs (72 atoms): 524 to 1,416 s each on 16 vCPUs (AMD EPYC).", "r²SCAN relaxation, in the main cell, 15 runs: 46 to 253 s each on 8 vCPUs (AMD EPYC).", "HSE06 band edges, in the primitive cell (6 atoms): 13 s on 32 vCPUs (AMD EPYC).", "r²SCAN band edges, in the primitive cell, 2 runs (6 atoms): 6 to 11 s each on 32 vCPUs (AMD EPYC).", "HSE06 relaxation, in the main cell, 4 runs: 6 to 11 s each on one H100.", "r²SCAN relaxation, in the large cell, 4 runs: 4 to 9 s each on one H100."]}